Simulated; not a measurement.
{"formula": "C30H38N4O6S2", "space_group": "P-1", "property": "refractive index and optical absorption", "method": {"name": "r²SCAN+rVV10 by independent particles, moved to HSE06's gap, without excitons, local fields, phonons or spin–orbit coupling", "program": "dft", "known_error": "In our tests on three crystals of molecules or rare-gas atoms the refractive index was 6 to 9% too high, partly because their relaxed cells are denser than the measured ones."}, "notes": ["Local fields, which are strong in a molecule or a molecular ion, would lower the index most along its bonds, and can halve the birefringence, though they hardly changed a carbonate's.", "The onsets rest on HSE06's gap, which is too narrow in such crystals, and leave out excitons, which lower a real edge and so take back much of that error, or reverse it. In our two tests, that gap lay 0.3 and 0.4 eV above the measured edge of absorption.", "Coordinates of k are in the reciprocal axes of the conventional cell.", "The remaining notes are on the crystal's structure and ground state.", "In a crystal of molecules, the gap in r²SCAN+rVV10 was typically 35 to 45% narrower than by G₀W₀ in our tests."], "structure": {"cell": {"a": 5.577, "b": 9.51, "c": 14.239, "alpha": 101.58, "beta": 98.08, "gamma": 98.69}, "sites": [["C", "2i", 0.002, 0.3303, 0.212], ["C", "2i", 0.0217, 0.4491, 0.2897], ["C", "2i", 0.033, 0.5118, 0.9518], ["C", "2i", 0.0497, 0.8265, 0.4537], ["C", "2i", 0.0851, 0.8816, 0.2964], ["C", "2i", 0.1667, 0.8288, 0.5554], ["C", "2i", 0.1886, 0.8843, 0.3913], ["C", "2i", 0.1632, 0.1788, 0.7371], ["C", "2i", 0.1883, 0.2448, 0.2105], ["C", "2i", 0.2093, 0.7037, 0.8712], ["C", "2i", 0.1984, 0.2346, 0.5819], ["C", "2i", 0.2218, 0.4863, 0.3658], ["C", "2i", 0.3056, 0.2376, 0.6767], ["C", "2i", 0.3905, 0.2837, 0.2873], ["C", "2i", 0.407, 0.4031, 0.3634], ["H", "2i", 0.0032, 0.7311, 0.9855], ["H", "2i", 0.0139, 0.0695, 0.1015], ["H", "2i", 0.1622, 0.9318, 0.6051], ["H", "2i", 0.0715, 0.741, 0.5831], ["H", "2i", 0.1226, 0.4861, 0.7099], ["H", "2i", 0.1774, 0.4523, 0.9314], ["H", "2i", 0.1276, 0.5223, 0.1064], ["H", "2i", 0.1964, 0.9241, 0.2482], ["H", "2i", 0.233, 0.5797, 0.4251], ["H", "2i", 0.2827, 0.6978, 0.0186], ["H", "2i", 0.2965, 0.819, 0.8906], ["H", "2i", 0.3076, 0.0672, 0.1413], ["H", "2i", 0.3078, 0.2822, 0.5348], ["H", "2i", 0.36, 0.8187, 0.5586], ["H", "2i", 0.3827, 0.9299, 0.4171], ["H", "2i", 0.3499, 0.639, 0.8545], ["H", "2i", 0.4973, 0.2873, 0.7039], ["H", "2i", 0.4327, 0.5681, 0.5789], ["H", "2i", 0.4659, 0.7816, 0.7145], ["O", "2i", 0.1016, 0.1659, 0.9119], ["O", "2i", 0.4127, 0.0421, 0.8458], ["O", "2i", 0.4851, 0.3085, 0.8919], ["N", "2i", 0.1301, 0.6692, 0.9621], ["N", "2i", 0.1808, 0.1316, 0.1323], ["S", "2i", 0.3012, 0.1726, 0.8556]], "relaxed_in": "r²SCAN+rVV10", "starting_structure": "a measured one from the Crystallography Open Database"}, "values": {"refractive_index_at_long_wavelengths": 1.73, "electronic_permittivity": 3.0, "refractive_index_at_589_nm": 1.77, "refractive_index_at_589_nm_by_polarisation": {"at 26° from b": 1.67, "at 30° from a": 1.75, "at 40° from c": 1.88}, "birefringence_at_long_wavelengths": 0.184, "birefringence_at_589_nm": 0.211, "abbe_number": 24, "onset_of_direct_absorption_at_1_per_μm_eV": 4.28, "onset_above_band_gap_eV": 0.06, "onset_of_direct_absorption_at_10_per_μm_eV": 4.63, "direct_absorption_at_589_nm_per_μm": 0, "efficiency_of_an_ideal_solar_cell_0.5_μm_thick_by_direct_absorption_percent": 0.0}, "ground_state": {"method": "r²SCAN+rVV10", "program": "dft", "energy_above_hull_meV_per_atom": 154, "magnetic_order": "none"}, "notes_on_the_results": {"notes": ["Every transition is moved up by 0.78 eV, which makes the least direct gap 4.28 eV, as in HSE06. The band gap in HSE06 is 4.22 eV, and without phonons nothing is absorbed between the two.", "The transition across r²SCAN+rVV10's least direct gap, at a point near k = (−0.02, 0.42, 0.31), is weak: its Kane energy 2|p|²/m is 0.35 eV, as a mean over polarisations. That is summed over the 2 transitions within about 0.03 eV of the lowest. The first transition at that point whose mean Kane energy is 1 eV or more lies 1.10 eV higher.", "Some polarisation reaches 1 per μm at 4.28 eV, and at 5.19 eV all of them do, a spread of 0.91 eV. The first polarisation lies at 31° from a and the last at 10° from a, 40° apart. In between, the strongest absorption falls back to 0.18 per μm, at 5.02 eV.", "Up to 11 eV, the mean ε₂, smoothed by 0.1 eV, has peaks of 1.0 at 4.7 eV, 3.7 at 5.3 eV and 4.4 at 6.0 eV."]}, "run_times": {"this_property": ["HSE06 single point with band energies (80 atoms, 12 k-points, bands at 6 k-points): 46 s on 32 vCPUs (Intel Xeon).", "r²SCAN+rVV10 single point with independent-particle optics (80 atoms, 30 k-points, 295 bands, k·p interpolation between the k-points): 49 s on 16 vCPUs (AMD EPYC).", "r²SCAN+rVV10 single point with independent-particle optics (80 atoms, 30 k-points, 1 k-point for the optics, 117 empty bands): 37 s on 16 vCPUs (AMD EPYC).", "Together these used 47 vCPU-minutes."]}}